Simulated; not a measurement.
{"formula": "C6H4F3N", "space_group": "P2_12_12_1", "property": "spin–orbit splittings at the band edges", "method": {"name": "r²SCAN with spin–orbit coupling", "program": "dft", "known_error": "In our tests on 11 semiconductors with no atom heavier than tellurium, r²SCAN's split-off energies were typically 5% under the measured ones (in Carrier and Wei, arXiv:cond-mat/0403409), while its gaps are usually too narrow, and its spin splittings have had only one test against measurement (Sakano et al., arXiv:1205.3005)."}, "notes": ["The bands, and so the gap, were made self-consistent with spin–orbit coupling, with no atom moved.", "Coordinates of k are in the reciprocal axes of the conventional cell.", "The remaining notes are on the crystal's structure and ground state.", "In a crystal of molecules, the gap in r²SCAN+rVV10 was typically 35 to 45% narrower than by G₀W₀ in our tests."], "structure": {"cell": {"a": 3.754, "b": 6.045, "c": 24.662}, "sites": [["C", "4a", 0.0383, 0.2233, 0.1207], ["C", "4a", 0.1158, 0.1551, 0.6553], ["C", "4a", 0.1134, 0.0619, 0.0819], ["C", "4a", 0.1295, 0.2059, 0.1747], ["C", "4a", 0.2104, 0.124, 0.6018], ["C", "4a", 0.1981, -0.0147, 0.6908], ["H", "4a", -0.0238, 0.3025, 0.6682], ["H", "4a", 0.0064, 0.9437, 0.007], ["H", "4a", 0.064, 0.3356, 0.2032], ["H", "4a", 0.1662, 0.6961, 0.4812], ["N", "4a", 0.0331, 0.0872, 0.0275], ["F", "4a", 0.1379, 0.9045, 0.3966], ["F", "4a", 0.1285, 0.2824, 0.565], ["F", "4a", 0.1022, 0.006, 0.7434]], "relaxed_in": "r²SCAN+rVV10", "starting_structure": "a measured one from the Crystallography Open Database"}, "values": {"r²SCAN_gap_without_the_coupling_eV": 3.83, "r²SCAN_gap_with_the_coupling_eV": 3.83, "valence_top_at": "zone-boundary point k = (0, 0.5, 0)", "conduction_bottom_at": "Γ", "valence_spin_splitting_meV": 0, "conduction_spin_splitting_meV": 0, "conduction_spin_splitting_coefficient_α_eV_Å": "under 0.05"}, "ground_state": {"method": "r²SCAN+rVV10", "program": "dft", "energy_above_hull_meV_per_atom": 311, "magnetic_order": "none"}, "notes_on_the_results": {"notes": ["Without the coupling, neither edge is a threefold level that lies clear of the other bands, so no split-off energy is given.", "Spins at the valence edge: the band's two branches lie within 1 meV of each other. At the zone-boundary point k = (0, 0.5, 0) the level is fourfold, or nearly, so no one linear coefficient describes it.", "Spins at the conduction edge: the band's two branches lie within 1 meV of each other. Near Γ they have no splitting that is linear in k, or one with a coefficient under 0.05 eV Å.", "The remaining notes are on the crystal's structure and ground state.", "Its volume ends 7% smaller than in the measured structure from which it began. The calculation leaves out thermal and zero-point expansion."]}, "run_times": {"this_property": ["r²SCAN single point (56 atoms, 20 k-points): 17 s on 4 vCPUs (Intel Xeon).", "r²SCAN single point (56 atoms, 70 k-points): 15 s on 16 vCPUs (AMD EPYC).", "r²SCAN single point with band energies, 2 runs (56 atoms, 20 k-points): 17 s (bands at 12 k-points) and 25 s (bands at 52 k-points) on 16 vCPUs.", "r²SCAN+SOC single point with band energies (56 atoms, 20 k-points, with a search for the band edges over many further k-points): 6.6 min on 16 vCPUs (Intel Xeon).", "Together these used 2.0 vCPU-hours."]}}